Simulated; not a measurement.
{"formula": "Zn2CoF6", "space_group": "C2/c", "property": "magnetic ground state among collinear orders", "method": {"name": "r²SCAN+U (U = 2.3 eV on Co)", "program": "dft", "known_error": "On oxides and halides with a U in our tests, it told rightly whether a magnet has a net moment or is an antiferromagnet in 158 of 184, missed measured ordered moments by 0.3 μB on average, and gave an order to 10 of 11 that really have none. Its competing phases and elements may have used any of our builds. Put on one zero, their energies agreed within 0.13 meV per atom in nine of ten, but about one magnetic run in fifty ended in another state."}, "notes": ["The moments are spins alone, and a site's is that within a sphere whose radius is about 0.4 of its atom's shortest bond.", "A label such as F3 counts that element's sites, in the structure's order.", "In our tests on five chlorides and bromides, the gap in r²SCAN with a U was up to 1.5 eV too narrow. We have tested no fluoride, whose gap may be several eV too narrow."], "caution": "Some of these results are doubtful; see the notes after them.", "structure": {"cell": {"a": 8.639, "b": 9.954, "c": 5.022, "beta": 106.59}, "sites": [["Zn", "8f", 0.1704, 0.0968, -0.0009], ["Co", "4e", 0, 0.4004, 0.25], ["F", "8f", 0.0989, 0.0884, 0.5885], ["F", "8f", 0.1378, 0.2813, 0.1016], ["F", "8f", 0.1478, 0.4521, 0.6359]], "relaxed_in": "r²SCAN+U (U = 2.3 eV on Co)", "starting_structure": "a calculated one from the Alexandria database"}, "values": {"magnetic_order": "antiferromagnetic", "kind_of_order_is_decided_in_this_method": false, "net_moment_μB_per_formula_unit": 0.0, "site_moments_μB": {"Co": [2.61, -2.61], "F3": [0.05, -0.05]}, "list_of_orders": [{"order": "the ground state's order (spins opposed in none of the Co–Co pairs at 3.20 Å, all at 5.27 Å and all at 6.59 Å)", "energy_meV_per_magnetic_atom": -0.5}, {"order": "spins opposed in none of the Co–Co pairs at 3.20 Å, half at 5.27 Å and half at 6.59 Å", "energy_meV_per_magnetic_atom": -0.2}, {"order": "parallel spins", "energy_meV_per_magnetic_atom": 0}, {"order": "spins opposed in half of the Co–Co pairs at 3.20 Å, none at 5.27 Å and half at 6.59 Å", "energy_meV_per_magnetic_atom": 0.3}, {"order": "spins opposed in all of the Co–Co pairs at 3.20 Å, all at 5.27 Å and none at 6.59 Å", "energy_meV_per_magnetic_atom": 0.6}]}, "ground_state": {"method": "r²SCAN+U", "program": "dft", "energy_above_hull_meV_per_atom": 84}, "notes_on_the_results": {"notes": ["By their coarse meshes of k-points, the list's energies can be several meV off.", "The magnetic order is undecided, since the lowest states are too close to rank with confidence. One of them has a net moment of 3.0 μB per formula unit, and the values are for another. Spins are parallel out to 5.02 Å, and opposed in all of the Co–Co pairs at 5.27 Å and in all at 6.33 Å. The spins form alternating (100) layers, 4.1 Å apart.", "This is the lowest state found from 11 collinear starts. The list's distances and energies, per Co, are from rougher runs with fewer k-points, on the structure relaxed from parallel spins. With the full k-points, and relaxed only where that promised a gain, this state lies 0.5 meV per Co below parallel spins. Relaxing this order promised next to no gain, so its structure is the one to which the parallel start relaxed. The gap depends on the order: in r²SCAN+U and on the same k-points, another state, with a net moment of 3.0 μB per formula unit, has a gap that is 0.08 eV narrower. The list leaves out further states, from +0.4 up.", "The electrons with a U may settle in several states, and this is the lowest that a search found in this cell."]}}